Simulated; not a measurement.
{"formula": "SrNi2Cu4", "space_group": "I4/mmm", "property": "optical response and colour of a metal", "method": {"name": "r²SCAN", "program": "dft", "known_error": "In our tests on 21 metals, its reflectance near 633 nm missed the measured one by 4 percentage points in the median, but by 19 to 28 in copper, TiN and AuAl₂, and in an earlier test by 38 in VN."}, "notes": ["The spectrum is that of independent particles, without local fields or spin–orbit coupling. The free electrons' damping isn't calculated, but taken as 0.1 eV. The transitions between bands are smeared by 0.1 eV, and their lifetimes, which would smooth peaks and dips, are left out.", "A reflectance is a flat surface's at normal incidence, and the colour is that of its mirror reflection in daylight. They and ε are means over polarisations. The film is free-standing and has that mean ε, and the sunlight is AM1.5G. The sphere is far smaller than the wavelength, and a value for a range is a mean over photon energy.", "r²SCAN puts the filled d bands of Cu too high, so any transitions from them begin too low, in a true metal by some tenths of an eV.", "The lowest plasmon is taken as the first energy at which ε₁ rises through zero with an ε₂ under 2, or under 5 if that zero is sharp. The strongest peak of energy loss can lie far higher. Over 8 eV ε₁ often grazes zero, so the plasmon can be many eV wide, and another zero could have counted. Its energy hasn't been tested against measurement."], "structure": {"cell": {"a": 6.329, "c": 4.901}, "sites": [["Sr", "2a", 0, 0, 0], ["Ni", "4d", 0, 0.5, 0.25], ["Cu", "8h", 0.3061, 0.3061, 0]], "relaxed_in": "r²SCAN", "starting_structure": "a calculated one from the Alexandria database"}, "values": {"unscreened_plasma_energy_of_free_electrons_eV": 3.66, "least_unscreened_plasma_energy_over_polarisations_eV": 2.97, "polarisation_of_plasmon_and_onset": "across c", "lowest_plasmon_eV": 8.71, "interband_onset_eV": null, "reflectance_percent": {"450 nm": 53, "550 nm": 57, "633 nm": 59, "650 nm": 59}, "permittivity_at_633_nm": {"ε1": -4.6, "ε2": 20}, "interband_ε2": {"0.5 eV": 61, "0.75 eV": 53, "1 eV": 42, "1.25 eV": 30, "1.5 eV": 27, "2 eV": 19, "3 eV": 12, "5 eV": 5.3}, "plasmonic_quality_−ε1/ε2_at_633_nm": 0.24, "colour_CIELAB": {"L*": 80, "a*": 0, "b*": 4, "C*": 4}, "sunlight_absorbed_by_an_opaque_piece_percent": 39, "daylight_through_a_10_nm_film_percent": 25, "width_of_hyperbolic_range_eV": 0.0, "absorption_of_a_small_sphere_in_water_um2_per_um3": {"400 to 700 nm": 18, "700 to 1350 nm": 5.2}, "mean_interband_ε2_from_800_to_2500_nm": 42}, "ground_state": {"method": "r²SCAN", "program": "dft", "energy_above_hull_meV_per_atom": 128, "magnetic_order": "none"}, "notes_on_the_results": {"notes": ["The free electrons' plasma energy is 3.66 eV (4.0 across c and 3.0 along c). The plasmon is given for light polarised across c, where the crystal conducts best. With the transitions between bands, the lowest plasmon lies at 8.71 eV, where that polarisation's ε₁ rises through zero and ε₂, with the free electrons' part, is 1.9. By axis, the lowest plasmons are: none under 8 eV across c and 7.61 eV (a zero at 0.28 eV is too damped) along c.", "For light polarised across c, the ε₂ of the transitions between bands is already over 1 at 0.3 eV, the lowest energy that is looked at, so no onset is given. A clear window, in which it stays under 1 just above the plasmon, is looked for only where the plasmon lies under 5 eV.", "At 633 nm, depending on the polarisation, it reflects 56% across c and 66% along c, a contrast of 10 points.", "The absorption of a small sphere of it in water has no strong, clear peak between 0.5 and 5 eV, but rises to 88 μm² per μm³ by 5 eV. The sphere's plasmon needs ε₁ near −3.5 and a small ε₂.", "From 7.61 eV to 8 eV, the highest that is looked at, ε₁ is negative for one polarisation and positive for another, and that is the widest of several such stretches. But to count as hyperbolic it has to be larger in size than ε₂ in both, and no such range is 0.05 eV wide. Within that stretch it comes nearest at 7.99 eV, where ε is −0.53 + 2.4i across c and 0.54 + 2.3i along c."]}, "run_times": {"this_property": ["r²SCAN single point with independent-particle optics (7 atoms, 9×9×9 k-mesh, 108 bands, k·p interpolation between the k-points): 94 s on 4 vCPUs (AMD EPYC)."]}}